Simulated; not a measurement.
{"formula": "Ca2Al2SiO7", "space_group": "P2_1", "property": "refractive index and optical absorption", "method": {"name": "r²SCAN by independent particles, moved to HSE06's gap, without excitons, local fields, phonons or spin–orbit coupling", "program": "dft", "known_error": "In our tests on 54 crystals with direct gaps over 1.2 eV, it missed the refractive index measured below the gap by 3% on average, while Abbe numbers were about a quarter too high, and absorption near the edge was often only half the measured."}, "notes": ["The onsets share the error of HSE06's gap. In our tests on 19 crystals other than halides to which it gave over 6 eV, HSE06 missed the measured gap, mostly an edge of absorption, by 0.65 eV on average, and was usually too narrow.", "The remaining notes are on the crystal's structure and ground state.", "The gap in r²SCAN is typically 20 to 30% too narrow, by our tests."], "caution": "The crystal's structure or ground state is in some doubt; see the notes after the results.", "structure": {"cell": {"a": 5.044, "b": 7.674, "c": 7.698, "beta": 90.76}, "sites": [["Ca", "2a", 0.0042, 0, 0.3974], ["Ca", "2a", 0.0213, 0.32, 0.0721], ["Al", "2a", 0.4626, 0.5251, 0.8938], ["Al", "2a", 0.4982, 0.6662, 0.256], ["Si", "2a", 0.4472, 0.8114, 0.6068], ["O", "2a", 0.1978, 0.0247, 0.1119], ["O", "2a", 0.236, 0.3097, 0.3968], ["O", "2a", 0.2996, 0.7491, 0.425], ["O", "2a", 0.3023, 0.3338, 0.8216], ["O", "2a", 0.3077, 0.5741, 0.0902], ["O", "2a", 0.3105, 0.0008, 0.6441], ["O", "2a", 0.3204, 0.6832, 0.7535]], "relaxed_in": "r²SCAN", "starting_structure": "a calculated one from the Alexandria database"}, "values": {"refractive_index_at_long_wavelengths": 1.65, "electronic_permittivity": 2.73, "refractive_index_at_589_nm": 1.67, "birefringence_at_long_wavelengths": 0.002, "birefringence_at_589_nm": 0.002, "abbe_number": 63, "onset_of_direct_absorption_at_1_per_μm_eV": 6.53, "onset_above_band_gap_eV": 0.41, "onset_of_direct_absorption_at_10_per_μm_eV": 7.42, "direct_absorption_at_589_nm_per_μm": 0, "efficiency_of_an_ideal_solar_cell_0.5_μm_thick_by_direct_absorption_percent": 0.0}, "measured": ["Measured on Ca2Al2SiO7 (gehlenite, P-421m): refractive index 1.669 (at 589 nm).", "Measured on Ca2Al2SiO7 (gehlenite, P-421m): size of the birefringence 0.011 (at 589 nm, approximate value).", "Measured on Ca2Al2SiO7 (gehlenite, P-421m): size of the birefringence 0.011."], "ground_state": {"method": "r²SCAN", "program": "dft", "energy_above_hull_meV_per_atom": 0, "magnetic_order": "none"}, "notes_on_the_results": {"notes": ["Every transition is moved up by 1.03 eV, which makes the least direct gap 6.49 eV, as in HSE06. The band gap in HSE06 is 6.12 eV, and without phonons nothing is absorbed between the two.", "The transition across r²SCAN's least direct gap, at Γ, is allowed: its Kane energy 2|p|²/m is 1.21 eV, as a mean over polarisations. Another strong transition lies only 0.04 eV higher, and isn't counted.", "Some polarisation reaches 1 per μm at 6.50 eV, and at 6.74 eV all of them do, a spread of 0.23 eV. The first polarisation lies along b and the last at 8° from a, 90° apart.", "Up to 13 eV, the mean ε₂, smoothed, has a peak of 3.7 at 10.7 eV.", "The remaining notes are on the crystal's structure and ground state.", "Learned potentials relaxed some other structures of this formula and put them higher, and DFT didn't calculate them, so one may still be lower."]}, "run_times": {"this_property": ["HSE06 single point (24 atoms, 16 k-points): 18 s on 16 vCPUs (AMD EPYC).", "r²SCAN single point with independent-particle optics, 2 runs (24 atoms, 54 k-points): 40 s (1 k-point for the optics, 64 empty bands) and 12 min (87 empty bands) on 4 vCPUs (AMD EPYC).", "Together these used 53 vCPU-minutes."]}}